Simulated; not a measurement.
{"formula": "V0.5Cr0.5O2", "space_group": "Cmmm", "property": "random alloy", "of": {"alloy": "V1-xCrxO2", "x": 0.5}, "method": {"name": "r²SCAN+U (U = 1 eV on Cr and 1 eV on V) on a special quasirandom cell of 48 atoms, at 0 K and without the entropy of mixing", "program": "The DFT code, and icet 4.0 for the arrangement", "known_error": "We have no test on such alloys, and in our tests on eight alloys of two metals, the mixing energy missed the measured or fitted one by 17 meV per atom on average, and by 48 in Cu–Au."}, "notes": ["r²SCAN+U can choose the wrong magnetic order for an end member, or give one to a crystal that really has none.", "The distances are means over each shared site's 6 nearest atoms in the structure that is given, and leave out any bond that the cell has formed since.", "V is spread evenly over 2 kinds of site, though real atoms may prefer one.", "The formation energy is relative to Cr's fitted energy, V's fitted energy and O₂'s fitted energy."], "caution": "Some of these results are doubtful; see the notes after them.", "structure": {"cell": {"a": 6.374, "b": 6.445, "c": 2.892}, "sites": [[{"V": 0.5, "Cr": 0.5}, "2a", 0, 0, 0], [{"V": 0.5, "Cr": 0.5}, "2c", 0.5, 0, 0.5], ["O", "4g", 0.3049, 0, 0], ["O", "4j", 0, 0.1942, 0.5]], "relaxed_in": "r²SCAN+U", "starting_structure": "one between the relaxed VO2 and CrO2, both begun in the structure of VO2, which is a calculated one from the Materials Project"}, "values": {"mixing_energy_meV_per_atom": -49.8, "interaction_parameter_eV_per_shared_site": -0.597, "formation_energy_eV_per_atom": -2.317, "net_spin_moment_μB_per_atom": 0.5, "mean_sizes_of_spin_moments_in_atomic_spheres_μB": {"Cr": 2.28, "V": 0.28}, "density_g_per_cm3": 4.67, "volume_Å3_per_atom": 9.9, "volume_above_vegards_law_percent": 2.4, "mean_lengths_of_the_given_structures_bonds_Å": {"V–O": 1.9, "Cr–O": 1.96}}, "ground_state": {"method": "r²SCAN+U", "program": "dft", "energy_above_hull_meV_per_atom": 50}, "notes_on_the_results": {"notes": ["The cell didn't keep the structure that is given, since the atoms of one kind of site moved 0.22 Å together, so its values are those of a distorted form.", "The cell has no gap in r²SCAN+U, so HSE06 wasn't run.", "Among measured and predicted phases the hull is of CrVO4 (Cmcm), and lies 100 meV per atom below the end members in this structure, from which the mixing energy is taken.", "The mixing energy takes the end members on the cell's own k-points, and would be −49.8 meV per atom with them on their usual meshes. In our tests on small cells of metals, the k-points left errors of up to 4 meV per atom in the mixing energy.", "The cell's spins were started in the ferromagnetic order that was found for CrO2, but any on V as they lie in VO2, with its ions' orbitals filled as in the end members. No other start was tried, so a lower state may exist, and a real alloy's spins may be disordered. The mixing energy is taken from each end member's own lowest state, which for VO2 is ferromagnetic.", "The cell comes out as a metal with its U, which suits insulators: a U favours moments, and an order of charges or orbitals that would open a gap can be missed.", "A U can give moments to a compound with one d electron that really has none, as it does the metal SrVO₃, and VO₂, whose ions really pair. An end member here has similarly small moments, so the alloy's values may share that doubt.", "The structure is the supercell's average, in VO2's symmetry, and the atoms lie up to 0.28 Å from its sites. A learned potential took the relaxation's first steps, and DFT finished it.", "The crystal lies 50 meV per atom above another structure of this formula, a measured one (COD 1537316) in space group Cmcm. That structure has a formation energy of −2.367 eV per atom and 11.5 Å³ per atom, and is listed with 12 atoms in its primitive cell. On its own mesh of k-points, that structure's gap is 2.5 eV in r²SCAN+U (a full calculation may find another magnetic order, and a gap that differs by about 1 eV)."]}, "run_times": {"this_property": ["r²SCAN+U single point, 22 runs: from 5 s (6 atoms, 300 k-points, light settings) to 25 s (24 atoms, 100 k-points, spin-polarised, light settings) on 4 vCPUs (AMD EPYC), summing to 4.5 min.", "r²SCAN+U single point, 7 runs (spin-polarised): from 6 s (24 atoms, 80 k-points, light settings) to 22 s (24 atoms, 256 k-points) on 16 vCPUs (AMD EPYC), summing to 87 s.", "r²SCAN+U search for the lowest filling of the orbitals, 5 runs (spin-polarised, light settings): from 15 s (6 atoms, 54 k-points) to 34 s (24 atoms, 18 k-points) on 4 vCPUs (AMD EPYC), summing to 2.0 min.", "r²SCAN+U relaxation, 3 runs (6 atoms): from 10 s (300 k-points, 8 steps) to 14 s (648 k-points, 5 steps) on 4 vCPUs (AMD EPYC), summing to 38 s.", "r²SCAN+U relaxation, 3 runs (spin-polarised): from 14 s (12 atoms, 160 k-points, 6 steps) to 42 s (24 atoms, 256 k-points, 8 steps) on 16 vCPUs (AMD EPYC), summing to 72 s.", "r²SCAN+U single point with band energies, 2 runs (12 atoms, 330 k-points, spin-polarised): 9 s (bands at 34 k-points) and 12 s (bands at 197 k-points) on 16 vCPUs (AMD EPYC).", "r²SCAN+U single point with band energies (12 atoms, 330 k-points, bands at 7 k-points, spin-polarised): 27 s on 4 vCPUs (AMD EPYC).", "The learned potential PET-OMat, first guess at the structure, which DFT may not use (24 atoms): 9 s on 4 vCPUs (AMD EPYC).", "r²SCAN+U single point, 20 runs: from 12 s (24 atoms, 112 k-points, light settings) to 47 s (24 atoms, 40 k-points, spin-polarised) on 4 vCPUs (AMD EPYC), summing to 9.2 min.", "r²SCAN+U single point, 44 runs (spin-polarised): from 8 s (24 atoms, 128 k-points, light settings) to 6.7 min (48 atoms, 210 k-points) on 16 vCPUs, summing to 23 min.", "r²SCAN+U relaxation, 15 runs (spin-polarised): from 22 s (24 atoms, 80 k-points, 6 steps) to 6.2 min (48 atoms, 120 k-points, 7 steps) on 16 vCPUs (AMD EPYC), summing to 25 min.", "r²SCAN+U single point with band energies, 4 runs (spin-polarised): from 13 s (6 atoms, 1,584 k-points, bands at 563 k-points) to 10 min (48 atoms, 210 k-points, bands at 250 k-points) on 16 vCPUs (AMD EPYC), summing to 26 min.", "r²SCAN+U single point with band energies (6 atoms, 1,584 k-points, bands at 10 k-points, spin-polarised): 24 s on 4 vCPUs (AMD EPYC).", "The learned potential PET-OMat, relaxations of the shaken end members, with the choice of their supercell (48 atoms): 30 s on 4 vCPUs (AMD EPYC).", "icet and the learned potential PET-OMat, search for a special quasirandom structure, and its relaxation to start DFT from (48 atoms): 33 s on 4 vCPUs (AMD EPYC).", "r²SCAN+U relaxation, unconverged, 2 runs (48 atoms, 84 k-points, spin-polarised): 8.6 min (7 steps) and 9.6 min (6 steps) on 16 vCPUs (AMD EPYC).", "Together these used 27 vCPU-hours.", "Its runs, timed or not, include those on its pure end members."]}}